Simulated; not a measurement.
{"formula": "La2Ni4GeSi3", "space_group": "P-4m2", "property": "Bader charges", "method": {"name": "r²SCAN, with Bader's analysis of the density", "program": "our DFT code", "known_error": "In our tests on over 100 crystals, our DFT code's and VASP's mean charges of an element differed by 0.01 e in the median, and by about 0.3 e at most, in perchlorates, where our DFT code's match a calculation with all the electrons."}, "notes": ["Sites are numbered by element in the order of the structure's list, and are given only where an element's atoms differ by 0.05 e or more.", "A Bader charge is not an oxidation state: in a salt it's usually smaller, and in an alloy it also counts how the atoms share the space.", "Our own script averages the atoms' charges, and gives any maximum of the density on a bond between two like atoms of a non-metal or metalloid to those atoms.", "Electrons between the atoms, as in an electride, count as an atom's unless the density has a maximum there."], "structure": {"cell": {"a": 4.11, "c": 9.664}, "sites": [["La", "2g", 0, 0.5, 0.2497], ["Ni", "1a", 0, 0, 0], ["Ni", "1b", 0.5, 0.5, 0], ["Ni", "2g", 0, 0.5, 0.626], ["Ge", "1c", 0.5, 0.5, 0.5], ["Si", "1d", 0, 0, 0.5], ["Si", "2g", 0, 0.5, 0.8794]], "relaxed_in": "r²SCAN", "starting_structure": "a calculated one from the Alexandria database"}, "values": {"mean_charges_e": {"La": 1.53, "Ni": -0.56, "Ge": -0.21, "Si": -0.2}, "charges_of_unlike_sites_e": {"Ni1": -0.49, "Ni2": -0.49, "Ni3": -0.63, "Si1": -0.09, "Si2": -0.26}, "mean_basin_volumes_Å3": {"La": 19.8, "Ni": 14.6, "Ge": 16.4, "Si": 16.3}}, "ground_state": {"method": "r²SCAN", "program": "our DFT code", "energy_above_hull_meV_per_atom": 28, "magnetic_order": "none"}, "run_times": {"this_property": ["Our DFT code, r²SCAN single point with Bader charges (10 atoms, 576 k-points): 54 s on 4 vCPUs (AMD EPYC)."]}}